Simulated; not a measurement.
{"what": "The passage of one In atom through monolayer h-BN with a divacancy.", "series": ["Metals through monolayer h-BN with a divacancy (the metal changes)", "In through openings in monolayer h-BN (the opening changes)", "In through sheets with a divacancy (the sheet changes)"], "method": "Plane-wave PAW DFT in our DFT code, with a smooth cutoff about 510 eV, Gaussian smearing of 0.01 eV, a dipole correction and a search for lower electronic states at each minimum and top. Structures, and every value that names no other method, are from r²SCAN+rVV10 on Γ alone, at its own lattice constant. The values of HSE06+rVV10, rev-vdW-DF2, RPBE are single points at those structures, and not their own minima or saddles. HSE06's rVV10 has our DFT code's own fitted damping. RPBE has no dispersion. The periodic cell is neutral, with one guest, and the sheet free-standing, with no substrate, metal film or field. Energies are static, with no zero-point or thermal terms, and with collinear spin and no spin–orbit coupling.", "search": "The learned potential PET-MAD-S 1.6 proposed the structures: it dropped the atom on up to ten spots of each face (or of one, where they're alike) and put it at 16 random places in the sheet, all within 2.5 Å of the defect's middle, and relaxed 4 ways through, of which 1 had its minima relaxed in DFT. The minima and tops given here were then relaxed in r²SCAN+rVV10, with every atom free and the cell fixed, the tops by a climbing elastic band. The atom was also dropped into the widest channel in r²SCAN+rVV10 itself. The path is the lowest over all those hops, which may be joined through copies by symmetry. Hops that looked far lower than the highest weren't climbed. No path was tried on which the atom stays behind in place of one of the sheet's, so a lower route may exist.", "lab_check": "The barriers are unchecked, as we found no measured one for a metal's passage through a known opening. Against related measurements, mostly on supported sheets or bulk crystals, r²SCAN+rVV10 missed two of our marks. Taking a top under the free atom's energy plus 0.3 eV as passable, it gave 4 of 5 reported outcomes (3 of them inferred with DFT's help), but not the only one that was blocked, Au at bilayer silica. For K on graphene it gave a binding 46% (0.46 eV) stronger, and a height just over 7% lower, than those on graphite, against marks of 25% and 7%. It met our marks on 6 bond lengths in graphene's holes (1.2% off on average; 4 are EXAFS fits of N-doped carbon powders) and on adatoms' sites and magnetism (5 of 6 right, but not Co's site).", "known_errors": "The search can miss a lower path or minimum. A second one, with other random starts and twice the effort, moved 5 of 58 random cases' barriers by over 0.1 eV: one down by 0.4 eV (53%), and four up by 8 to 14%. Another learned potential led DFT to a barrier over 0.1 eV lower in 2 of 27 (by 4 to 5%), and to such a deeper minimum in 1 of 28 (by 7% of its binding). Cells about twice as large moved 10 barriers by 0.05 eV on average (1.5% of their mean, but 45% of the smallest), and their binding energies by up to 7%, though the cases that depend most on the k-mesh weren't among them. In 4 cases VASP, on the same structures, differed by up to 0.02 eV in the barrier (at most 8%) and up to 0.13 eV in the binding energy (29% of that one).", "definitions": "A minimum counts if the guest has pulled none of the sheet's atoms from its place and lies within 3.3 Å of the defect's axis, or else only where no other was found. A landing is the lowest such one that an atom dropped from that side relaxed into, which can lie within the sheet, or at which the proposed paths stopped at over 0.5 Å from the middle on that side, if the way from there has the same top. A barrier is the path's top over that landing, so it leaves out the energy to get away again afterwards. The binding energy is the free atom's and the empty sheet's, less that of the deepest minimum that counts, which needn't lie on the path. A height is over the sheet's middle plane, as that lies about the atom. The solid metal is tetragonal In.", "empty_sheet": {"cell": "B35N35", "unstrained_lattice_constant_A": 2.499, "faces_are_alike": true, "widest_straight_channel_radius_to_the_nuclei_A": 1.9, "buckling_A": 0.02, "cell_moment_muB": {"r²SCAN+rVV10": 0.0, "HSE06+rVV10": 0.0, "rev-vdW-DF2": 0.0, "RPBE": 0.0}, "highest_filled_and_lowest_empty_level_from_the_upper_vacuum_eV": {"r²SCAN+rVV10": [-6.04, -4.43], "HSE06+rVV10": [-6.59, -4.02]}, "about": "This is the lowest form that was found from starts near the plain cut. One whose atoms have hopped to other sites could be lower.", "largest_move_as_the_opening_relaxed_A": 0.24}, "free_atom_moment_muB": {"r²SCAN+rVV10": 1.0, "HSE06+rVV10": 1.0, "rev-vdW-DF2": 1.0, "RPBE": 1.0}, "outcome": "In r²SCAN+rVV10 the opening holds the atom 4.8 eV more tightly than the perfect sheet does, so getting away costs more than passing.", "energies": {"barrier_from_above_eV": {"r²SCAN+rVV10": 0.43, "HSE06+rVV10": 0.39, "rev-vdW-DF2": 0.51, "RPBE": 0.66}, "binding_energy_eV": {"r²SCAN+rVV10": 5.09, "HSE06+rVV10": 5.2, "rev-vdW-DF2": 4.64, "RPBE": 3.96}, "top_over_the_free_atom_eV": {"r²SCAN+rVV10": -4.66, "HSE06+rVV10": -4.81, "rev-vdW-DF2": -4.13, "RPBE": -3.3}, "deepest_minimum_over_the_solid_metal_eV": {"r²SCAN+rVV10": -2.44}, "top_over_the_solid_metal_eV": {"r²SCAN+rVV10": -2.02}, "deepest_minimum_over_an_adatom_on_the_perfect_sheet_eV": {"r²SCAN+rVV10": -4.77, "HSE06+rVV10": -4.89, "rev-vdW-DF2": -4.35, "RPBE": -4.06}, "top_over_an_adatom_on_the_perfect_sheet_eV": {"r²SCAN+rVV10": -4.34, "HSE06+rVV10": -4.51, "rev-vdW-DF2": -3.84, "RPBE": -3.4}}, "agreement": {"barrier_from_above": "The 4 functionals span 0.27 eV (63% of r²SCAN+rVV10's value), and agree on the sign.", "binding_energy": "The 4 functionals span 1.24 eV (24% of r²SCAN+rVV10's value), and agree on the sign.", "top_over_the_free_atom": "The 4 functionals span 1.51 eV (32% of r²SCAN+rVV10's value), and agree on the sign."}, "rates": {"about": "log₁₀ of the passages a second of an atom at the upper landing, by Arrhenius's law with an assumed, and not calculated, attempt frequency of 10¹³ per second. It leaves out getting away on the far side, and the atom's leaving by easier ways.", "at_100_C": {"r²SCAN+rVV10": 7.2, "HSE06+rVV10": 7.7, "rev-vdW-DF2": 6.1, "RPBE": 4.1, "spread_in_decades": 3.6}, "at_400_C": {"r²SCAN+rVV10": 9.8, "HSE06+rVV10": 10.1, "rev-vdW-DF2": 9.2, "RPBE": 8.1, "spread_in_decades": 2.0}}, "landing_from_above": {"height_A": 1.25, "nearest_neighbours_A": {"N": [2.08, 2.08]}, "guest_hirshfeld_moment_muB": 0.61, "guest_bader_charge_e": 0.96, "largest_move_of_a_sheet_atom_A": 0.7, "cell_moment_muB": {"r²SCAN+rVV10": 1.0, "HSE06+rVV10": 1.0, "rev-vdW-DF2": 1.0, "RPBE": 1.0}, "highest_filled_and_lowest_empty_level_from_the_upper_vacuum_eV": {"r²SCAN+rVV10": [-4.8, -3.48], "HSE06+rVV10": [-5.03, -3.35]}}, "top_of_the_path": {"height_A": 0.0, "nearest_neighbours_A": {"N": [2.01, 2.01], "B": [2.2, 2.2]}, "guest_hirshfeld_moment_muB": 0.21, "guest_bader_charge_e": 1.06, "largest_move_of_a_sheet_atom_A": 0.71, "cell_moment_muB": {"r²SCAN+rVV10": 1.0, "HSE06+rVV10": 1.0, "rev-vdW-DF2": 1.0, "RPBE": 1.0}, "highest_filled_and_lowest_empty_level_from_the_upper_vacuum_eV": {"r²SCAN+rVV10": [-4.06, -2.68], "HSE06+rVV10": [-4.46, -2.61]}, "energy_of_bending_the_sheet_alone_eV": 2.08}, "path": {"about": "From above to below, in r²SCAN+rVV10. Energies count from the landing from above, and the images' include the smearing's entropy.", "steps": [{"minimum_eV": 0.0, "height_A": 1.25, "nearest_neighbours_A": {"N": [2.08, 2.08]}}, {"hop": "climbed", "top_eV": 0.43, "images_height_A": [1.25, 1.19, 0.59, 0.0, -0.84, -1.25], "images_eV": [0.0, 0.1, 0.34, 0.43, 0.26, 0.0], "images_cell_moment_muB": [1.0, 1.0, 1.0, 1.0, 1.0, 1.0]}, {"minimum_eV": 0.0, "height_A": -1.25, "nearest_neighbours_A": {"N": [2.08, 2.08]}}], "crosses_this_far_from_the_axis_A": 0.1}, "structures": {"about": "Cartesian positions in Å, from r²SCAN+rVV10, of the guest and of 24 of the sheet's atoms about its way.", "cell": [[14.996, 0.0, 0.0], [-7.498, 12.987, 0.0], [0.0, 0.0, 14.0]], "empty": ["B -1.95 2.53 0.00", "N -0.71 1.88 0.00", "N -1.90 3.98 0.00", "B 1.90 -3.95 0.00", "B 0.79 -1.63 0.00", "N 1.93 -2.51 0.00", "B 1.81 0.13 0.00", "N 3.14 -0.41 0.00", "B 0.60 2.41 0.00", "N 1.81 1.63 0.00", "B -0.63 4.66 0.00", "N 0.61 3.90 0.00", "B 3.19 -1.84 0.00", "B 4.37 0.33 0.00", "B 3.07 2.43 0.00", "N -4.39 -0.34 0.00", "B -4.35 -1.78 0.00", "N -3.07 -2.48 0.00", "B -3.17 0.42 0.00", "N -1.98 -0.32 -0.01", "N -3.20 1.85 0.00", "B -0.57 -3.87 0.00", "B -1.79 -1.72 0.00", "N -0.51 -2.38 0.00"], "landing_from_above": ["In -0.21 0.12 1.52", "B -1.85 2.55 0.43", "N -0.58 1.97 0.66", "N -1.88 3.98 0.12", "B 1.88 -3.98 0.00", "B 0.66 -1.81 0.18", "N 1.89 -2.52 0.09", "B 1.90 0.33 0.17", "N 3.13 -0.37 0.08", "B 0.61 2.58 0.23", "N 1.85 1.77 0.11", "B -0.63 4.69 -0.03", "N 0.63 3.99 -0.07", "B 3.15 -1.82 0.05", "B 4.38 0.36 0.00", "B 3.11 2.51 -0.03", "N -4.39 -0.36 0.12", "B -4.38 -1.80 -0.03", "N -3.14 -2.54 -0.07", "B -3.14 0.33 0.43", "N -2.00 -0.49 0.66", "N -3.12 1.80 0.44", "B -0.62 -3.95 -0.03", "B -1.93 -1.81 0.23", "N -0.61 -2.48 0.11"], "top_of_the_path": ["In -0.08 0.05 0.00", "B -1.84 2.54 -0.22", "N -0.57 1.95 -0.43", "N -1.87 4.00 -0.25", "B 1.87 -3.99 0.26", "B 0.61 -1.95 0.60", "N 1.87 -2.53 0.31", "B 1.99 0.45 -0.61", "N 3.12 -0.36 -0.31", "B 0.65 2.63 -0.56", "N 1.93 1.88 -0.62", "B -0.63 4.73 -0.33", "N 0.65 4.06 -0.49", "B 3.10 -1.79 0.00", "B 4.39 0.37 -0.26", "B 3.17 2.58 -0.45", "N -4.40 -0.38 0.25", "B -4.41 -1.82 0.33", "N -3.19 -2.59 0.49", "B -3.12 0.33 0.22", "N -1.98 -0.48 0.43", "N -3.08 1.78 0.00", "B -0.65 -4.04 0.45", "B -1.95 -1.88 0.56", "N -0.66 -2.61 0.62"]}, "run_times": ["relaxation with r²SCAN+rVV10 in our DFT code (2 atoms): 4 s on 8 vCPUs (AMD EPYC).", "starting structures, relaxed by the learned potential PET-MAD-S 1.6 (70 atoms): 67 s on 4 vCPUs (AMD EPYC).", "r²SCAN+rVV10 relaxations in our DFT code, with searches for lower electronic states, 21 runs (70 to 71 atoms): 45 to 178 s each on 16 vCPUs (AMD EPYC).", "a search for resting places and paths, by the learned potential PET-MAD-S 1.6 (71 atoms): 367 s on 8 vCPUs (AMD EPYC).", "r²SCAN+rVV10 climbing elastic band in our DFT code, with a search for lower electronic states at its top (71 atoms): 546 s on 16 vCPUs (AMD EPYC).", "single points in our DFT code, with searches for lower electronic states, by r²SCAN+rVV10, rev-vdW-DF2, RPBE, 4 runs (1 to 71 atoms): 96 to 274 s each on 16 vCPUs (AMD EPYC).", "HSE06+rVV10 single point in our DFT code, started from r²SCAN+rVV10's, with searches for lower electronic states, 4 runs (1 to 71 atoms): 18 to 37 s each on one H200.", "single points in our DFT code, with searches for lower electronic states, by r²SCAN+rVV10 (70 atoms): 112 s on 16 vCPUs (AMD EPYC).", "r²SCAN+rVV10 relaxation of the solid metal in our DFT code (1 atoms): 18 s on 8 vCPUs (AMD EPYC)."]}